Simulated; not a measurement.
{"formula": "HgCd4Se5", "space_group": "R3m", "property": "orbital make-up of the electronic states", "method": {"name": "r²SCAN+rVV10, with Löwdin's projections of the states", "program": "our DFT code", "known_error": "In our tests on 61 crystals, our DFT code and VASP agreed within 0.05 eV on a centre and 1 point on a share nine times in ten, but another choice of orbitals often changes a share by 10 to 60% of itself, and typically moves a centre by 0.1 eV, or by 0.3 for an early metal's d and 0.7 for a metal's p."}, "notes": ["Our DFT code projects the states on free atoms' orbitals, made orthogonal by Löwdin's method, and our own script averages over energy, so counts and shares are approximate.", "A shell's centre is the mean energy of the middle 80% of its filled states, over all its element's atoms, and its marks are the means around their 10% and 90% points. Its count includes its share of the bonds, so a formally empty shell has one too.", "In our tests against measurement (in arXiv:1505.05245 and arXiv:2007.11150), r²SCAN put the d states of Zn and Cd 1.6 to 3.2 eV too high.", "Energies are from the valence-band top, and states are counted down to −17 eV. A shell may have gaps between its marks, so its centre is a mean and needn't be a level. Weight in a distant band can pull a mark far out, and the centre too.", "The shares of the highest filled and the lowest empty state are means over any states that are degenerate with them. Those within 0.3 eV can differ, since a flatter band nearby can outweigh that state.", "These states are calculated without spin–orbit coupling, which would split Hg 5d and Se 4p, and could mix or swap the make-up of the band edges.", "The remaining notes are on the crystal's structure and ground state.", "The ground state's two gaps alone don't show whether spin–orbit coupling has inverted the bands.", "With spin–orbit coupling a gap in r²SCAN+rVV10 is usually too narrow, unless the bands are inverted, so it needn't be nearer the real one than the gap without."], "caution": "Some of these results are doubtful; see the notes after them.", "values": {"filled_shells": {"Hg 5d": {"electrons_per_atom": 10.0, "centre_eV": -6.38, "lower_mark_eV": -6.7, "upper_mark_eV": -5.2}, "Cd 4d": {"electrons_per_atom": 10.0, "centre_eV": -8.07, "lower_mark_eV": -8.3, "upper_mark_eV": -7.7}, "Se 4p": {"electrons_per_atom": 5.1, "centre_eV": -2.21, "lower_mark_eV": -5.1, "upper_mark_eV": -0.8}}, "shares_within_0.3_eV_of_the_valence_band_top_percent": {"Se 4p": 88, "Hg 5d": 7, "Cd 4d": 3, "the rest": 2}, "shares_within_0.3_eV_of_the_conduction_band_bottom_percent": {"Se 4p": 18, "Cd 4d": 1, "the rest": 81}, "shares_of_the_highest_filled_state_percent": {"Se 4p": 88, "Hg 5d": 8, "Cd 4d": 2, "the rest": 2}, "shares_of_the_lowest_empty_state_percent": {"Se 4p": 5, "the rest": 95}}, "structure": {"cell": {"a": 4.323, "c": 52.878}, "sites": [["Hg", "3a", 0, 0, 0], ["Cd", "3a", 0, 0, 0.1997], ["Cd", "3a", 0, 0, 0.4], ["Cd", "3a", 0, 0, 0.5995], ["Cd", "3a", 0, 0, 0.7999], ["Se", "3a", 0, 0, 0.0503], ["Se", "3a", 0, 0, 0.2497], ["Se", "3a", 0, 0, 0.45], ["Se", "3a", 0, 0, 0.6494], ["Se", "3a", 0, 0, 0.8499]], "relaxed_in": "r²SCAN+rVV10", "starting_structure": "a calculated one from the Alexandria database"}, "ground_state": {"method": "r²SCAN+rVV10", "program": "our DFT code", "energy_above_hull_meV_per_atom": 7, "magnetic_order": "none"}, "notes_on_the_results": {"notes": ["The rest of the states lies in shells that aren't named, such as most elements' outer s, or in no orbital, as between the atoms. At the conduction-band bottom it is so large that the named shells are a poor description. Most metals' empty p shells aren't projected on, so their neighbours' counts and shares take in part of that weight.", "The remaining notes are on the crystal's structure and ground state.", "In r²SCAN+rVV10, a gap as narrow as this crystal's is often half the real one, or less."]}, "run_times": {"this_property": ["Our DFT code, r²SCAN+rVV10 single point with density of states (10 atoms, 8×8×8 k-mesh, 15×15×15 k-mesh for the density of states): 50 s on 16 vCPUs (AMD EPYC)."]}}